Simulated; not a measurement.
{"formula": "Ni3Se4", "space_group": "C2/m", "property": "magnetic moments under pressure", "method": {"name": "r²SCAN, from cells of slightly less and more volume with the shape and atoms relaxed, at 0 K", "program": "dft", "known_error": "In our tests of r²SCAN on three strongly magnetic metals, the net moment's fall with pressure was within 12% of the measured one in two of them, but three times too small in YFe₂, and in 29 crystals whose d ln m/d ln V was 1 or more, another meta-GGA found no magnetic order in half, and typically differed by a factor of two in the rest."}, "notes": ["The remaining notes are on the crystal's structure and ground state.", "A real form can lie above another if it is made at high pressure or temperature. DFT can also misrank two forms, as r²SCAN puts rutile above anatase, and hcp Co above bcc.", "Without a U, r²SCAN can turn an insulating sulfide or selenide with moments into a metal, as r²SCAN did GaV₄S₈ in our tests, though most such metals had no gap in HSE06 either.", "r²SCAN can give a metal moments that are too large, or that the real one lacks, and can choose the wrong order."], "values": {"log_moment_slope_with_log_volume": 2.27, "hydrostatic_bulk_modulus_GPa": 79.1}, "structure": {"cell": {"a": 12.334, "b": 3.637, "c": 6.22, "beta": 121.59}, "sites": [["Ni", "2a", 0, 0, 0], ["Ni", "4i", 0.2598, 0, 0.2464], ["Se", "4i", 0.1218, 0, 0.7851], ["Se", "4i", 0.3663, 0, 0.7075]], "relaxed_in": "r²SCAN", "starting_structure": "a measured one from the Crystallography Open Database"}, "ground_state": {"method": "r²SCAN", "program": "dft", "energy_above_hull_meV_per_atom": 40, "magnetic_order": "ferrimagnetic"}, "notes_on_the_results": {"notes": ["With 2% less and more volume (steps of 0.02 in ln V), and the shape and atoms relaxed, in the same magnetic order, the pressure changes by +1.66 and −1.51 GPa, which is a bulk modulus of 79.1 GPa. Each 1% of volume changes a by 0.50%, b by 0.17% and c by 0.28%, and the angles too.", "The integral of the spin density's size, which is 0.41 μB per atom, changes by −4.77% when squeezed and by +4.33% when stretched, so d ln m/d ln V is 2.27. The net moment changes by +0.038 and −0.024 μB per formula unit.", "The remaining notes are on the crystal's structure and ground state.", "The crystal lies 40 meV per atom above another structure of this formula, one from the Materials Project in space group Fd-3m."]}, "run_times": {"this_property": ["r²SCAN relaxation in a fixed cell, 7 runs (7 atoms, 768 k-points, spin-polarised): from 33 s (2 steps) to 70 s (3 steps) on 16 vCPUs (AMD EPYC), summing to 5.5 min."]}}